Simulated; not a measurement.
{"formula": "C17H18O", "space_group": "P-1", "property": "orbital make-up of the electronic states", "method": {"name": "r²SCAN+rVV10, with Löwdin's projections of the states", "program": "our DFT code", "known_error": "In our tests on 61 crystals, our DFT code and VASP agreed within 0.05 eV on a centre and 1 point on a share nine times in ten, but another choice of orbitals often changes a share by 10 to 60% of itself, and typically moves a centre by 0.1 eV, or by 0.3 for an early metal's d and 0.7 for a metal's p."}, "notes": ["Our DFT code projects the states on free atoms' orbitals, made orthogonal by Löwdin's method, and our own script averages over energy, so counts and shares are approximate.", "A shell's centre is the mean energy of the middle 80% of its filled states, over all its element's atoms, and its marks are the means around their 10% and 90% points. Its count includes its share of the bonds, so a formally empty shell has one too.", "What a shell has below the lowest energy that is counted, as in the 2s bands of N, O and F, is left out, so its count can be short.", "Energies are from the valence-band top, and states are counted down to −12 eV. A shell may have gaps between its marks, so its centre is a mean and needn't be a level. Weight in a distant band can pull a mark far out, and the centre too.", "The shares of the highest filled and the lowest empty state are means over any states that are degenerate with them. Those within 0.3 eV can differ, since a flatter band nearby can outweigh that state.", "The rest of the states lies in shells that aren't named, such as most elements' outer s, or in no orbital, as between the atoms.", "The remaining notes are on the crystal's structure and ground state.", "In a crystal of molecules, the gap in r²SCAN+rVV10 was typically 35 to 45% narrower than by G₀W₀ in our tests."], "values": {"filled_shells": {"C 2p": {"electrons_per_atom": 2.9, "centre_eV": -4.44, "lower_mark_eV": -8.7, "upper_mark_eV": -0.9}, "H 1s": {"electrons_per_atom": 0.7, "centre_eV": -5.1, "lower_mark_eV": -9.1, "upper_mark_eV": -2.6}, "O 2p": {"electrons_per_atom": 4.6, "centre_eV": -3.51, "lower_mark_eV": -6.9, "upper_mark_eV": -0.5}}, "shares_within_0.3_eV_of_the_valence_band_top_percent": {"C 2p": 95, "O 2p": 3, "H 1s": 1, "the rest": 1}, "shares_within_0.3_eV_of_the_conduction_band_bottom_percent": {"C 2p": 77, "O 2p": 10, "H 1s": 7, "the rest": 5}, "shares_of_the_highest_filled_state_percent": {"C 2p": 91, "O 2p": 7, "H 1s": 1, "the rest": 1}, "shares_of_the_lowest_empty_state_percent": {"C 2p": 73, "O 2p": 13, "H 1s": 9, "the rest": 5}}, "structure": {"cell": {"a": 5.71, "b": 9.796, "c": 11.127, "alpha": 92.94, "beta": 92.05, "gamma": 90.86}, "sites": [["C", "2i", 0.0093, 0.1813, 0.4933], ["C", "2i", 0.0251, 0.2797, 0.4085], ["C", "2i", 0.0549, 0.7359, 0.943], ["C", "2i", 0.0591, 0.55, 0.2917], ["C", "2i", 0.0651, 0.6466, 0.205], ["C", "2i", 0.1989, 0.159, 0.5715], ["C", "2i", 0.2321, 0.3559, 0.3981], ["C", "2i", 0.2442, 0.4599, 0.3072], ["C", "2i", 0.247, 0.9065, 0.0926], ["C", "2i", 0.2562, 0.6566, 0.1307], ["C", "2i", 0.2579, 0.7614, 0.0354], ["C", "2i", 0.405, 0.2347, 0.5629], ["C", "2i", 0.4227, 0.3308, 0.4758], ["C", "2i", 0.4365, 0.471, 0.2339], ["C", "2i", 0.442, 0.5679, 0.147], ["C", "2i", 0.4451, 0.0788, 0.2451], ["C", "2i", 0.4669, 0.9551, 0.1614], ["H", "2i", 0.0808, 0.2845, 0.8043], ["H", "2i", 0.0893, 0.4537, 0.6502], ["H", "2i", 0.0563, 0.6317, 0.9031], ["H", "2i", 0.0665, 0.8073, 0.8708], ["H", "2i", 0.1136, 0.2491, 0.0149], ["H", "2i", 0.1227, 0.7029, 0.6524], ["H", "2i", 0.0958, 0.9181, 0.1499], ["H", "2i", 0.152, 0.8773, 0.5009], ["H", "2i", 0.1845, 0.0858, 0.6407], ["H", "2i", 0.2188, 0.9802, 0.0225], ["H", "2i", 0.3457, 0.0518, 0.3232], ["H", "2i", 0.3451, 0.158, 0.2017], ["H", "2i", 0.4238, 0.752, -0.0106], ["H", "2i", 0.3828, 0.8816, 0.7238], ["H", "2i", 0.4072, 0.4255, 0.9092], ["H", "2i", 0.4165, 0.6099, 0.5293], ["H", "2i", 0.418, 0.598, 0.7563], ["H", "2i", 0.4483, 0.7782, 0.3742], ["O", "2i", 0.3457, 0.1008, 0.8521]], "relaxed_in": "r²SCAN+rVV10", "starting_structure": "a measured one from the Crystallography Open Database"}, "ground_state": {"method": "r²SCAN+rVV10", "program": "our DFT code", "energy_above_hull_meV_per_atom": 127, "magnetic_order": "none"}, "notes_on_the_results": {"notes": ["The remaining notes are on the crystal's structure and ground state.", "Its volume ends 6% smaller than in the measured structure from which it began. The calculation leaves out thermal and zero-point expansion."]}, "run_times": {"this_property": ["Our DFT code, r²SCAN+rVV10 single point with density of states (72 atoms, 45 k-points, 300-point k-mesh for the density of states): 2.3 min on 16 vCPUs (AMD EPYC)."]}}